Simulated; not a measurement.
{"formula": "Y2Ru2Zn", "space_group": "Immm", "property": "Mössbauer parameters", "of": {"nucleus": "99Ru"}, "method": {"name": "r²SCAN", "program": "dft", "known_error": "In our tests its isomer shifts missed 11 measured ones by 0.06 mm/s on average, of a range of 1.9."}, "notes": ["The parameters are for atoms at rest. Velocities are for the γ ray of 89.4 keV. The coupling is eQVzz, for the excited level's tabulated quadrupole moment Q of +231 mb (Stone, IAEA, INDC(NDS)-0833, 2021).", "The hyperfine field rests on the calculated magnetic order, leaves out its orbital and dipolar parts, which can be as large, and isn't given as a value. In our tests on two oxides, with parallel spins, it was 0.9 and 2.9 times the measured one.", "The isomer shift is against Ru metal, from the density at the nucleus by a straight line that is fitted to the measured shifts of 11 sites. Four of those are complex ions, which we calculated in salts of our own choice. We haven't compared this nucleus's calculated couplings with measured ones.", "The gradients are those of the magnetic state, whose order, uneven filling of the orbitals or slight distortion can give a site a gradient or an asymmetry that the structure's symmetry forbids."], "caution": "The crystal's structure or ground state is in some doubt; see the notes after the results.", "values": {"sites": {"Ru": {"isomer_shift_mm_per_s": 0.13, "quadrupole_coupling_mm_per_s": 0.32, "Vzz_1e21_V_per_m2": 4.09, "asymmetry": 0.76, "Vzz_axis": "along c", "contact_hyperfine_field_T": null}}}, "structure": {"cell": {"a": 4.318, "b": 5.487, "c": 8.404}, "sites": [["Y", "4i", 0, 0, 0.2962], ["Ru", "4g", 0, 0.2749, 0], ["Zn", "2b", 0, 0.5, 0.5]], "relaxed_in": "r²SCAN", "starting_structure": "a calculated one from the Open Quantum Materials Database"}, "ground_state": {"method": "r²SCAN", "program": "dft", "energy_above_hull_meV_per_atom": 8, "magnetic_order": "ferromagnetic", "kind_of_order_is_decided_in_this_method": false}, "notes_on_the_results": {"notes": ["At Ru the calculation gives a contact hyperfine field of −3.1 T, counted as positive along the crystal's net spin moment.", "By Löwdin's projections, Ru's d orbitals hold 7.60 electrons, and dxy + dx²−y² − (dxz + dyz)/2 − dz² is −0.27, with z along the axis of Vzz. These counts move charge from anions to cations, so they compare only between sites with like neighbours, and to about 0.03 electron. A positive imbalance makes Vzz more positive, but uneven p orbitals, which aren't counted, often outweigh it.", "The remaining notes are on the crystal's structure and ground state.", "The magnetic order is undecided, since the lowest states are too close to rank with confidence. DFT often gives a metal weak moments that the real one lacks, so this one's may not be real."]}, "run_times": {"this_property": ["r²SCAN single point with electric field gradients, 2 runs (5 atoms, spin-polarised): 30 s (1,944 k-points) and 65 s (4,000 k-points) on 16 vCPUs (AMD EPYC).", "r²SCAN single point (5 atoms, 1,024 k-points, spin-polarised): 56 s on 4 vCPUs (AMD EPYC).", "Together these used 29 vCPU-minutes."]}}